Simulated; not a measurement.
{"material": "WNi₄ on ZnO(000-1)", "family": "contacts to zinc oxide and gallium oxide", "design": {"semiconductor": "ZnO", "face": "(000-1)", "contact": "WNi4"}, "name": "WNi₄ on ZnO(000-1)", "semiconductor": "ZnO", "semiconductor_face": "(000-1)", "contact": "WNi4", "contact_structure": "relaxed from COD 1523560", "contact_space_group": "I4/m", "spin": "none, so any magnetic order is left out", "terminating_element": null, "segregated_element": null, "method": "Periodic cells of alternating semiconductor and contact, each with two interfaces and its own orientation of the contact, which takes the strain. The learned potential PET-MAD chose each cell's endings and arrangement. Our DFT code then relaxed all but the semiconductor's middle in r²SCAN (PAW, 480 eV). A barrier joins r²SCAN's Fermi level to the bulk's HSE06 band edges through the electrostatic potential in that middle, with spin–orbit coupling in the valence edge. It is the named face's, and the interface energy is the mean of that face's and the opposite one's. The interface energy is against the bulk semiconductor and the strained contact, whose strain energy is the learned potential's, at the chemical potentials given, which are in the middle of any range that is left free, and against the pure element for any added atoms. That with no reservoir has each cell at the potentials that favour it least, of those that the two crystals allow. A relaxation has settled once its forces are under 0.12 eV/Å and the next step promises under 0.03 eV, or once they are under 0.35 eV/Å and two steps have gained under 0.03 eV.", "check_against_measurements": {"summary": "This method failed its comparison with measurements on such contacts. Against published electron barriers of 28 contacts on ZnO and β-Ga₂O₃, it was 0.57 eV off (root mean square), and 0.28 eV too low on average. The difference between two contacts was 0.75 eV off, which is worse than the 0.25 eV of predicting none, as it makes barriers vary with the metal far more than measured ones do. Compounds and interface energies are unchecked. That comparison came before the search was made to favour stoichiometric faces, and a rerun of most of its cases was still worse than predicting none. The calculated gaps of ZnO and β-Ga₂O₃ are only 2.50 and 4.19 eV, against a measured 3.35 (as quoted in Allen's thesis, University of Canterbury, 2008) and 4.88 (as quoted by Mock et al., Physical Review B 96, 245205, 2017), so hole barriers are probably too low. So these values are this method's, and aren't known to be a real contact's.", "properties": {}}, "notes": ["on this polar face the barrier is rough, as the potential's slope in the semiconductor's middle is followed in a straight line to the face", "every interface is clean and at 0 K; the search lets the outer 3 to 4 Å of each crystal mix, which for a reactive metal can take up most or all of the contact, as that may be only 11 Å thick", "the search is short and can miss the lowest arrangement, and the barriers have no image lowering or band bending", "the k-mesh is shifted to leave out the zone's centre, so states at a band's very edge aren't sampled; a negative barrier means that the Fermi level lies in the band, and its size is rough", "VASP supplied the band edges' small steps from the k-mesh to the true extrema, and the spin–orbit shift", "in choosing the cells, any more or less O than a stoichiometric face has was priced at whichever end of the semiconductor's range of chemical potentials favours it least", "the search could add or remove outer atoms, so the element that meets the contact needn't be the one that usually ends this face"], "caution": "Some of these results are doubtful; see the notes after them.", "electron_barrier_eV": 0.49, "hole_barrier_eV": 2.01, "hse06_band_gap_eV": 2.5, "interface_energy_J_per_m2": 2.12, "interface_energy_with_no_reservoir_J_per_m2": 2.13, "values_are": "means over the cells", "cells_without_a_result": 0, "barrier_standard_error_eV": 0.42, "barrier_standard_error_is": "from these cells' scatter", "chemical_potentials_against_the_elements_eV": {"Zn": -1.64, "O": -1.64, "W": -0.15, "Ni": -0.04}, "cells": [{"contact_face": "(101)", "contact_strains_percent": [-1.3, -3.1], "area_angstrom2": 36.3, "formula": "Ni34O36W8Zn36", "electron_barrier_eV": 0.91, "hole_barrier_eV": 1.59, "interface_energy_J_per_m2": 2.06, "rough_electron_barrier_at_the_opposite_face_eV": -0.1, "k_mesh": [6, 4, 1], "largest_force_eV_per_angstrom": 0.026, "relaxation_settled": true, "thickest_mixed_layer_angstrom": 0.0, "contact_atoms": 42, "contact_atoms_over_3.6_angstrom_from_the_semiconductors": 27, "structure_from_the_learned_potential": {"lattice_angstrom": [[4.858, 2.805, 0.0], [-3.239, 5.61, 0.0], [0.954, 3.986, 36.939]], "species": ["Ni", "Ni", "W", "W", "Ni", "Ni", "Ni", "Ni", "Ni", "Ni", "Ni", "Ni", "Ni", "Zn", "Zn", "Zn", "O", "O", "O", "Zn", "O", "Zn", "Zn", "Zn", "Zn", "O", "O", "O", "O", "Zn", "Zn", "Zn", "Zn", "O", "O", "O", "O", "Zn", "Zn", "Zn", "Zn", "O", "O", "O", "O", "Zn", "Zn", "Zn", "Zn", "O", "O", "O", "O", "Zn", "Zn", "Zn", "Zn", "O", "O", "O", "O", "Zn", "Zn", "Zn", "Zn", "O", "O", "O", "O", "Zn", "Zn", "Zn", "Zn", "O", "O", "O", "O", "Zn", "Zn", "Zn", "O", "O", "O", "O", "Zn", "Ni", "W", "W", "Ni", "Ni", "Ni", "Ni", "Ni", "Ni", "Ni", "Ni", "W", "W", "Ni", "Ni", "Ni", "Ni", "Ni", "Ni", "Ni", "Ni", "W", "W", "Ni", "Ni", "Ni", "Ni", "Ni", "Ni"], "cartesian_positions_angstrom": [[0.877, 7.123, -15.517], [0.059, 2.922, -15.522], [1.714, 1.167, -14.929], [2.517, 5.389, -14.902], [4.165, 3.637, -14.342], [0.083, 5.047, -14.25], [1.722, 3.311, -13.715], [-2.304, 4.728, -13.655], [0.169, 7.205, -13.088], [-0.617, 3.048, -13.099], [1.03, 1.257, -12.588], [1.806, 5.513, -12.59], [3.454, 3.792, -12.163], [-0.094, 5.682, -10.982], [1.726, 8.185, -10.817], [1.533, 2.906, -10.871], [1.57, 0.973, -10.15], [1.596, 6.434, -10.047], [3.283, 3.694, -10.15], [-1.536, 2.884, -10.65], [0.012, 3.879, -10.088], [1.613, 0.955, -8.154], [1.604, 6.526, -8.068], [0.011, 3.786, -8.101], [3.254, 3.73, -8.127], [-1.6, 2.798, -7.532], [-3.228, 5.609, -7.528], [1.623, 2.822, -7.532], [-0.03, 5.639, -7.483], [-1.613, 2.802, -5.532], [-0.01, 5.62, -5.501], [0.003, 0.004, -5.53], [1.62, 2.811, -5.537], [1.626, 6.547, -4.919], [1.612, 0.948, -4.91], [3.239, 3.741, -4.918], [0.001, 3.744, -4.917], [1.619, 6.545, -2.929], [1.619, 0.935, -2.929], [3.239, 3.74, -2.929], [0.0, 3.74, -2.929], [-1.619, 2.805, -2.296], [0.0, 5.61, -2.296], [0.0, 0.0, -2.296], [1.619, 2.805, -2.296], [-1.619, 2.805, -0.316], [0.0, 5.61, -0.316], [0.0, 0.0, -0.316], [1.619, 2.805, -0.316], [1.619, 6.545, 0.316], [1.619, 0.935, 0.316], [3.239, 3.74, 0.316], [0.0, 3.74, 0.316], [1.619, 6.545, 2.296], [1.619, 0.935, 2.296], [3.239, 3.74, 2.296], [0.0, 3.74, 2.296], [-1.619, 2.805, 2.929], [0.0, 5.61, 2.929], [0.0, 0.0, 2.929], [1.619, 2.805, 2.929], [-1.624, 2.798, 4.911], [-0.008, 5.605, 4.91], [0.004, 0.002, 4.902], [1.626, 2.79, 4.917], [1.613, 6.548, 5.54], [1.616, 0.919, 5.547], [3.249, 3.735, 5.533], [-0.002, 3.735, 5.506], [1.605, 6.566, 7.499], [3.2, 3.695, 7.519], [1.613, 0.973, 7.542], [0.065, 3.68, 7.483], [1.633, 2.79, 8.098], [3.232, 5.605, 8.083], [-0.012, 5.584, 8.111], [0.001, 0.009, 8.238], [-1.522, 2.836, 9.989], [0.17, 5.36, 9.999], [4.854, 2.765, 10.156], [0.078, 3.594, 10.684], [1.654, 6.486, 10.597], [3.498, 3.924, 11.089], [-1.508, 6.211, 11.096], [1.274, 2.53, 11.652], [1.439, 6.135, 12.407], [3.141, 4.306, 12.904], [-0.981, 5.735, 12.918], [0.7, 4.071, 13.487], [1.514, 8.231, 13.564], [2.319, 2.3, 14.003], [-1.684, 3.699, 14.074], [-0.05, 2.007, 14.629], [0.745, 6.216, 14.708], [-1.669, 5.913, 15.321], [2.379, 4.49, 15.342], [4.026, 2.767, 15.947], [-0.019, 4.158, 15.933], [1.626, 2.426, 16.519], [2.44, 6.637, 16.532], [0.021, 6.324, 17.15], [-0.785, 2.118, 17.146], [1.682, 4.61, 17.761], [0.871, 0.403, 17.759], [3.311, 2.892, 18.371], [-0.737, 4.296, 18.367], [1.722, 6.772, 18.981], [0.914, 2.562, 18.976], [-0.678, 6.434, 19.578], [3.375, 5.031, 19.571], [0.951, 4.72, 20.2], [0.137, 0.52, 20.227], [2.618, 2.996, 20.799], [-1.429, 4.409, 20.789]]}, "structure_relaxed_in_r2scan": {"lattice_angstrom": [[4.858, 2.805, 0.0], [-3.239, 5.61, 0.0], [1.008, 4.034, 36.993]], "species": ["Ni", "Ni", "W", "W", "Ni", "Ni", "Ni", "Ni", "Ni", "Ni", "Ni", "Ni", "Ni", "Zn", "Zn", "Zn", "O", "O", "O", "Zn", "O", "Zn", "Zn", "Zn", "Zn", "O", "O", "O", "O", "Zn", "Zn", "Zn", "Zn", "O", "O", "O", "O", "Zn", "Zn", "Zn", "Zn", "O", "O", "O", "O", "Zn", "Zn", "Zn", "Zn", "O", "O", "O", "O", "Zn", "Zn", "Zn", "Zn", "O", "O", "O", "O", "Zn", "Zn", "Zn", "Zn", "O", "O", "O", "O", "Zn", "Zn", "Zn", "Zn", "O", "O", "O", "O", "Zn", "Zn", "Zn", "O", "O", "O", "O", "Zn", "Ni", "W", "W", "Ni", "Ni", "Ni", "Ni", "Ni", "Ni", "Ni", "Ni", "W", "W", "Ni", "Ni", "Ni", "Ni", "Ni", "Ni", "Ni", "Ni", "W", "W", "Ni", "Ni", "Ni", "Ni", "Ni", "Ni"], "cartesian_positions_angstrom": [[0.839, 7.094, -15.531], [0.019, 2.891, -15.552], [1.681, 1.128, -14.957], [2.471, 5.354, -14.928], [4.115, 3.603, -14.361], [0.033, 5.01, -14.269], [1.679, 3.281, -13.728], [-2.345, 4.696, -13.647], [0.137, 7.16, -13.096], [-0.651, 3.002, -13.135], [1.003, 1.247, -12.629], [1.785, 5.46, -12.621], [3.441, 3.745, -12.174], [-0.062, 5.711, -10.964], [1.746, 8.206, -10.814], [1.539, 2.884, -10.89], [1.591, 0.971, -10.132], [1.62, 6.456, -10.036], [3.276, 3.698, -10.153], [-1.541, 2.892, -10.712], [0.017, 3.875, -10.111], [1.621, 0.956, -8.155], [1.615, 6.528, -8.073], [0.016, 3.788, -8.133], [3.26, 3.732, -8.155], [-1.588, 2.796, -7.529], [-3.226, 5.614, -7.518], [1.629, 2.829, -7.531], [-0.021, 5.634, -7.476], [-1.606, 2.802, -5.538], [-0.004, 5.619, -5.502], [0.006, 0.007, -5.531], [1.624, 2.814, -5.543], [1.633, 6.548, -4.916], [1.616, 0.951, -4.907], [3.243, 3.742, -4.913], [0.006, 3.742, -4.911], [1.619, 6.545, -2.929], [1.619, 0.935, -2.929], [3.239, 3.74, -2.929], [0.0, 3.74, -2.929], [-1.619, 2.805, -2.296], [0.0, 5.61, -2.296], [0.0, 0.0, -2.296], [1.619, 2.805, -2.296], [-1.619, 2.805, -0.316], [0.0, 5.61, -0.316], [0.0, 0.0, -0.316], [1.619, 2.805, -0.316], [1.619, 6.545, 0.316], [1.619, 0.935, 0.316], [3.239, 3.74, 0.316], [0.0, 3.74, 0.316], [1.619, 6.545, 2.296], [1.619, 0.935, 2.296], [3.239, 3.74, 2.296], [0.0, 3.74, 2.296], [-1.619, 2.805, 2.929], [0.0, 5.61, 2.929], [0.0, 0.0, 2.929], [1.619, 2.805, 2.929], [-1.622, 2.798, 4.913], [-0.004, 5.601, 4.911], [0.006, -0.001, 4.901], [1.627, 2.789, 4.923], [1.614, 6.546, 5.542], [1.619, 0.914, 5.54], [3.254, 3.734, 5.525], [-0.001, 3.734, 5.508], [1.602, 6.56, 7.503], [3.208, 3.694, 7.513], [1.614, 0.964, 7.537], [0.061, 3.678, 7.493], [1.639, 2.785, 8.075], [3.228, 5.597, 8.088], [-0.013, 5.58, 8.118], [0.002, 0.003, 8.239], [-1.53, 2.842, 9.997], [0.169, 5.375, 10.013], [4.858, 2.771, 10.162], [0.067, 3.606, 10.683], [1.647, 6.489, 10.631], [3.542, 3.947, 11.124], [-1.528, 6.21, 11.117], [1.222, 2.551, 11.721], [1.417, 6.142, 12.452], [3.123, 4.31, 12.917], [-0.981, 5.737, 12.912], [0.7, 4.078, 13.555], [1.514, 8.214, 13.631], [2.308, 2.309, 14.014], [-1.696, 3.719, 14.101], [-0.081, 2.01, 14.654], [0.728, 6.226, 14.743], [-1.662, 5.922, 15.341], [2.39, 4.508, 15.378], [4.012, 2.795, 15.982], [-0.028, 4.178, 15.971], [1.617, 2.439, 16.542], [2.424, 6.656, 16.561], [0.025, 6.35, 17.186], [-0.775, 2.147, 17.181], [1.675, 4.623, 17.789], [0.858, 0.415, 17.784], [3.314, 2.912, 18.409], [-0.734, 4.319, 18.405], [1.726, 6.789, 19.008], [0.916, 2.58, 19.0], [-0.681, 6.454, 19.623], [3.373, 5.047, 19.609], [0.965, 4.738, 20.243], [0.157, 0.547, 20.255], [2.615, 3.008, 20.841], [-1.426, 4.419, 20.827]]}}, {"contact_face": "(110)", "contact_strains_percent": [0.7, -4.2], "area_angstrom2": 54.5, "formula": "Ni52O54W12Zn54", "electron_barrier_eV": 0.07, "hole_barrier_eV": 2.43, "interface_energy_J_per_m2": 2.18, "rough_electron_barrier_at_the_opposite_face_eV": 0.19, "k_mesh": [4, 4, 1], "largest_force_eV_per_angstrom": 0.081, "relaxation_settled": true, "thickest_mixed_layer_angstrom": 0.0, "contact_atoms": 64, "contact_atoms_over_3.6_angstrom_from_the_semiconductors": 43, "structure_from_the_learned_potential": {"lattice_angstrom": [[-3.239, 5.61, 0.0], [-6.478, -5.61, 0.0], [2.254, 3.912, 36.89]], "species": ["Ni", "Ni", "Ni", "Ni", "W", "W", "W", "W", "Ni", "Ni", "Ni", "Ni", "Ni", "Ni", "Ni", "Ni", "Ni", "Ni", "Ni", "Zn", "Zn", "Zn", "Zn", "Zn", "Zn", "O", "O", "O", "O", "O", "O", "Zn", "Zn", "Zn", "Zn", "Zn", "Zn", "O", "O", "O", "O", "O", "O", "Zn", "Zn", "Zn", "Zn", "Zn", "Zn", "O", "O", "O", "O", "O", "O", "Zn", "Zn", "Zn", "Zn", "Zn", "Zn", "O", "O", "O", "O", "O", "O", "Zn", "Zn", "Zn", "Zn", "Zn", "Zn", "O", "O", "O", "O", "O", "O", "Zn", "Zn", "Zn", "Zn", "Zn", "Zn", "O", "O", "O", "O", "O", "O", "Zn", "Zn", "Zn", "Zn", "Zn", "Zn", "O", "O", "O", "O", "O", "O", "Zn", "Zn", "Zn", "Zn", "Zn", "Zn", "O", "O", "O", "O", "O", "O", "Zn", "Zn", "O", "Zn", "Zn", "Zn", "Zn", "O", "O", "O", "O", "O", "Ni", "Ni", "Ni", "Ni", "Ni", "Ni", "Ni", "Ni", "Ni", "W", "W", "W", "W", "Ni", "Ni", "Ni", "Ni", "Ni", "Ni", "Ni", "Ni", "Ni", "Ni", "Ni", "Ni", "Ni", "Ni", "Ni", "Ni", "W", "W", "W", "W", "Ni", "Ni", "Ni", "Ni", "Ni", "Ni", "Ni", "Ni", "Ni", "Ni", "Ni", "Ni"], "cartesian_positions_angstrom": [[-5.147, -2.772, -15.459], [-1.903, 0.018, -15.433], [-8.392, -1.362, -15.452], [-5.132, 1.418, -15.422], [-7.396, 0.743, -14.615], [-7.433, -3.448, -14.61], [-4.155, -0.684, -14.597], [-4.159, 3.505, -14.563], [-6.434, -5.569, -13.803], [-6.385, 2.814, -13.747], [-3.214, 1.421, -13.717], [-6.429, -1.345, -13.728], [-5.456, -3.406, -13.067], [-2.143, -0.692, -13.005], [-2.216, 3.598, -13.005], [-5.452, 0.753, -12.97], [-1.242, 1.452, -12.336], [-7.77, 0.148, -12.308], [-4.396, -1.334, -12.292], [-4.985, 2.911, -11.124], [-3.298, 5.514, -10.894], [-3.218, 0.27, -10.912], [-6.119, -0.156, -10.656], [-4.923, -3.062, -10.639], [-8.128, -2.555, -10.61], [-3.366, -1.821, -10.242], [-7.997, 0.682, -10.127], [-1.572, 1.037, -10.133], [-3.402, 3.747, -10.11], [-4.794, 1.149, -10.098], [-6.403, -1.947, -9.945], [-3.258, -1.844, -8.227], [-3.301, 3.756, -8.124], [-4.833, 1.006, -8.116], [-1.611, 0.955, -8.126], [-8.059, 0.865, -8.108], [-6.455, -1.897, -7.978], [-4.811, -2.86, -7.526], [-3.233, 0.011, -7.551], [-1.665, 2.825, -7.511], [-6.417, -0.0, -7.493], [-6.479, -5.592, -7.517], [-4.912, 2.856, -7.498], [-6.458, 0.003, -5.503], [-4.875, 2.822, -5.52], [-4.838, -2.818, -5.532], [-3.239, 0.002, -5.554], [-8.115, -2.803, -5.515], [-0.002, 0.007, -5.524], [-8.091, 0.927, -4.912], [-3.25, -1.853, -4.908], [-6.471, -1.881, -4.925], [-4.844, 0.95, -4.913], [-3.248, 3.75, -4.91], [-1.624, 0.936, -4.917], [-8.097, 0.935, -2.929], [-3.239, -1.87, -2.929], [-6.478, -1.87, -2.929], [-4.858, 0.935, -2.929], [-3.239, 3.74, -2.929], [-1.619, 0.935, -2.929], [-6.478, 0.0, -2.296], [-4.858, 2.805, -2.296], [-4.858, -2.805, -2.296], [-3.239, 0.0, -2.296], [-8.097, -2.805, -2.296], [0.0, 0.0, -2.296], [-6.478, 0.0, -0.316], [-4.858, 2.805, -0.316], [-4.858, -2.805, -0.316], [-3.239, 0.0, -0.316], [-8.097, -2.805, -0.316], [0.0, 0.0, -0.316], [-8.097, 0.935, 0.316], [-3.239, -1.87, 0.316], [-6.478, -1.87, 0.316], [-4.858, 0.935, 0.316], [-3.239, 3.74, 0.316], [-1.619, 0.935, 0.316], [-8.097, 0.935, 2.296], [-3.239, -1.87, 2.296], [-6.478, -1.87, 2.296], [-4.858, 0.935, 2.296], [-3.239, 3.74, 2.296], [-1.619, 0.935, 2.296], [-6.478, 0.0, 2.929], [-4.858, 2.805, 2.929], [-4.858, -2.805, 2.929], [-3.239, 0.0, 2.929], [-8.097, -2.805, 2.929], [0.0, 0.0, 2.929], [-6.468, -0.001, 4.914], [-4.865, 2.8, 4.911], [-4.86, -2.82, 4.889], [-3.24, 0.009, 4.909], [-8.11, -2.814, 4.894], [0.0, -0.005, 4.898], [-8.1, 0.929, 5.543], [-3.255, -1.869, 5.519], [-6.482, -1.888, 5.513], [-4.855, 0.937, 5.557], [-3.238, 3.74, 5.544], [-1.609, 0.936, 5.553], [-6.488, -1.939, 7.465], [-3.298, -1.857, 7.481], [-3.242, 3.748, 7.51], [-8.108, 0.922, 7.511], [-1.577, 0.938, 7.523], [-4.841, 0.941, 7.551], [-6.491, -0.062, 8.038], [-4.895, 2.852, 8.08], [-3.19, -0.0, 8.114], [-1.633, 2.812, 8.202], [-4.878, -2.828, 8.199], [-9.7, -0.013, 8.217], [-6.458, -0.194, 9.972], [-5.039, 2.892, 10.033], [-4.879, 0.933, 10.184], [-3.115, 0.078, 10.094], [-1.666, 2.86, 10.173], [-4.899, -2.874, 10.186], [-9.664, -0.068, 10.206], [-7.984, 0.84, 10.692], [-3.363, -1.76, 10.74], [-1.505, 0.991, 10.754], [-3.368, 3.66, 10.774], [-6.486, -1.924, 10.92], [-4.947, 0.956, 12.01], [-7.437, 0.469, 12.458], [-3.881, -1.36, 12.55], [-3.868, 3.093, 12.524], [-0.99, 1.389, 12.529], [-6.456, -1.833, 12.899], [-3.095, 0.9, 13.451], [-6.167, 2.294, 13.472], [-2.988, 5.175, 13.438], [-5.336, -3.792, 14.042], [-1.982, -1.138, 14.13], [-2.014, 3.062, 14.118], [-5.307, 0.106, 14.198], [-7.563, -0.358, 14.868], [-4.27, 2.354, 14.969], [-4.204, -1.861, 15.003], [-1.041, 0.99, 14.968], [-6.529, -2.411, 15.71], [-6.535, 1.665, 15.815], [-3.289, 4.5, 15.804], [-3.291, 0.283, 15.826], [-5.548, -0.395, 16.625], [-5.566, -4.541, 16.504], [-2.29, 2.426, 16.557], [-2.283, -1.799, 16.574], [-4.557, 1.745, 17.386], [-4.55, -2.459, 17.393], [-7.815, -1.026, 17.356], [-1.311, 0.349, 17.385], [-6.83, 1.058, 18.225], [-6.813, -3.13, 18.182], [-3.576, 3.856, 18.223], [-3.569, -0.348, 18.226], [-5.838, -1.039, 19.057], [-9.083, 0.375, 19.022], [-2.583, 1.768, 19.033], [-5.84, 3.171, 19.044], [-4.854, 1.104, 19.829], [-4.862, -3.119, 19.874], [-8.089, -1.708, 19.838], [-1.606, -0.308, 19.842], [-7.12, 0.395, 20.651], [-7.106, -3.808, 20.64], [-3.872, 3.203, 20.65], [-3.88, -0.987, 20.645]]}, "structure_relaxed_in_r2scan": {"lattice_angstrom": [[-3.239, 5.61, 0.0], [-6.478, -5.61, 0.0], [2.248, 3.96, 36.927]], "species": ["Ni", "Ni", "Ni", "Ni", "W", "W", "W", "W", "Ni", "Ni", "Ni", "Ni", "Ni", "Ni", "Ni", "Ni", "Ni", "Ni", "Ni", "Zn", "Zn", "Zn", "Zn", "Zn", "Zn", "O", "O", "O", "O", "O", "O", "Zn", "Zn", "Zn", "Zn", "Zn", "Zn", "O", "O", "O", "O", "O", "O", "Zn", "Zn", "Zn", "Zn", "Zn", "Zn", "O", "O", "O", "O", "O", "O", "Zn", "Zn", "Zn", "Zn", "Zn", "Zn", "O", "O", "O", "O", "O", "O", "Zn", "Zn", "Zn", "Zn", "Zn", "Zn", "O", "O", "O", "O", "O", "O", "Zn", "Zn", "Zn", "Zn", "Zn", "Zn", "O", "O", "O", "O", "O", "O", "Zn", "Zn", "Zn", "Zn", "Zn", "Zn", "O", "O", "O", "O", "O", "O", "Zn", "Zn", "Zn", "Zn", "Zn", "Zn", "O", "O", "O", "O", "O", "O", "Zn", "Zn", "O", "Zn", "Zn", "Zn", "Zn", "O", "O", "O", "O", "O", "Ni", "Ni", "Ni", "Ni", "Ni", "Ni", "Ni", "Ni", "Ni", "W", "W", "W", "W", "Ni", "Ni", "Ni", "Ni", "Ni", "Ni", "Ni", "Ni", "Ni", "Ni", "Ni", "Ni", "Ni", "Ni", "Ni", "Ni", "W", "W", "W", "W", "Ni", "Ni", "Ni", "Ni", "Ni", "Ni", "Ni", "Ni", "Ni", "Ni", "Ni", "Ni"], "cartesian_positions_angstrom": [[-5.129, -2.786, -15.462], [-1.89, 0.008, -15.436], [-8.373, -1.37, -15.462], [-5.113, 1.407, -15.429], [-7.357, 0.743, -14.628], [-7.407, -3.45, -14.632], [-4.13, -0.686, -14.611], [-4.132, 3.51, -14.584], [-6.417, -5.577, -13.772], [-6.335, 2.808, -13.709], [-3.202, 1.44, -13.723], [-6.416, -1.355, -13.739], [-5.427, -3.397, -13.082], [-2.123, -0.664, -13.014], [-2.179, 3.617, -13.026], [-5.414, 0.746, -12.981], [-1.215, 1.486, -12.367], [-7.737, 0.181, -12.318], [-4.369, -1.343, -12.32], [-5.043, 2.922, -11.12], [-3.301, 5.516, -10.943], [-3.216, 0.242, -10.909], [-6.1, -0.18, -10.678], [-4.958, -3.06, -10.65], [-8.168, -2.562, -10.628], [-3.408, -1.831, -10.203], [-7.998, 0.673, -10.142], [-1.574, 1.029, -10.148], [-3.439, 3.756, -10.127], [-4.792, 1.147, -10.108], [-6.444, -1.955, -9.94], [-3.278, -1.846, -8.225], [-3.321, 3.762, -8.152], [-4.84, 1.012, -8.137], [-1.617, 0.956, -8.153], [-8.063, 0.857, -8.141], [-6.47, -1.9, -7.986], [-4.83, -2.872, -7.517], [-3.241, 0.016, -7.546], [-1.688, 2.824, -7.513], [-6.421, -0.0, -7.491], [-6.486, -5.591, -7.518], [-4.923, 2.858, -7.49], [-6.462, 0.003, -5.511], [-4.88, 2.823, -5.524], [-4.845, -2.823, -5.535], [-3.243, 0.003, -5.561], [-8.124, -2.804, -5.525], [-0.006, 0.007, -5.535], [-8.094, 0.922, -4.904], [-3.258, -1.854, -4.901], [-6.478, -1.884, -4.922], [-4.848, 0.949, -4.906], [-3.254, 3.751, -4.903], [-1.628, 0.936, -4.911], [-8.097, 0.935, -2.929], [-3.239, -1.87, -2.929], [-6.478, -1.87, -2.929], [-4.858, 0.935, -2.929], [-3.239, 3.74, -2.929], [-1.619, 0.935, -2.929], [-6.478, 0.0, -2.296], [-4.858, 2.805, -2.296], [-4.858, -2.805, -2.296], [-3.239, 0.0, -2.296], [-8.097, -2.805, -2.296], [0.0, 0.0, -2.296], [-6.478, 0.0, -0.316], [-4.858, 2.805, -0.316], [-4.858, -2.805, -0.316], [-3.239, 0.0, -0.316], [-8.097, -2.805, -0.316], [0.0, 0.0, -0.316], [-8.097, 0.935, 0.316], [-3.239, -1.87, 0.316], [-6.478, -1.87, 0.316], [-4.858, 0.935, 0.316], [-3.239, 3.74, 0.316], [-1.619, 0.935, 0.316], [-8.097, 0.935, 2.296], [-3.239, -1.87, 2.296], [-6.478, -1.87, 2.296], [-4.858, 0.935, 2.296], [-3.239, 3.74, 2.296], [-1.619, 0.935, 2.296], [-6.478, 0.0, 2.929], [-4.858, 2.805, 2.929], [-4.858, -2.805, 2.929], [-3.239, 0.0, 2.929], [-8.097, -2.805, 2.929], [0.0, 0.0, 2.929], [-6.465, -0.002, 4.915], [-4.864, 2.8, 4.912], [-4.858, -2.82, 4.888], [-3.237, 0.012, 4.909], [-8.107, -2.813, 4.893], [0.003, -0.002, 4.897], [-8.097, 0.929, 5.538], [-3.254, -1.868, 5.512], [-6.479, -1.89, 5.511], [-4.853, 0.936, 5.555], [-3.236, 3.741, 5.533], [-1.606, 0.937, 5.549], [-6.481, -1.939, 7.466], [-3.293, -1.853, 7.477], [-3.236, 3.753, 7.501], [-8.097, 0.924, 7.509], [-1.57, 0.945, 7.522], [-4.835, 0.941, 7.556], [-6.485, -0.064, 8.035], [-4.889, 2.856, 8.068], [-3.18, 0.001, 8.109], [-1.631, 2.817, 8.196], [-4.87, -2.827, 8.194], [-9.693, -0.011, 8.206], [-6.451, -0.187, 9.972], [-5.016, 2.898, 10.019], [-4.865, 0.943, 10.172], [-3.104, 0.076, 10.092], [-1.658, 2.873, 10.174], [-4.887, -2.874, 10.187], [-9.659, -0.055, 10.196], [-7.978, 0.84, 10.699], [-3.346, -1.763, 10.732], [-1.496, 1.002, 10.74], [-3.361, 3.676, 10.782], [-6.476, -1.925, 10.903], [-4.962, 0.929, 12.005], [-7.467, 0.398, 12.47], [-3.891, -1.364, 12.545], [-3.876, 3.076, 12.521], [-0.986, 1.39, 12.533], [-6.426, -1.857, 12.925], [-3.09, 0.895, 13.437], [-6.194, 2.285, 13.449], [-3.036, 5.152, 13.434], [-5.347, -3.845, 14.091], [-2.026, -1.16, 14.177], [-2.032, 3.041, 14.154], [-5.322, 0.105, 14.202], [-7.569, -0.373, 14.857], [-4.276, 2.351, 14.945], [-4.236, -1.873, 14.992], [-1.054, 0.986, 14.962], [-6.54, -2.425, 15.706], [-6.547, 1.653, 15.805], [-3.298, 4.49, 15.79], [-3.31, 0.269, 15.814], [-5.554, -0.404, 16.638], [-5.576, -4.561, 16.527], [-2.3, 2.416, 16.572], [-2.304, -1.818, 16.59], [-4.561, 1.74, 17.387], [-4.564, -2.466, 17.404], [-7.815, -1.034, 17.372], [-1.323, 0.344, 17.381], [-6.831, 1.063, 18.23], [-6.823, -3.129, 18.205], [-3.582, 3.867, 18.228], [-3.577, -0.344, 18.237], [-5.839, -1.024, 19.067], [-9.084, 0.39, 19.035], [-2.589, 1.784, 19.041], [-5.839, 3.183, 19.054], [-4.854, 1.124, 19.834], [-4.861, -3.093, 19.881], [-8.089, -1.685, 19.841], [-1.61, -0.285, 19.842], [-7.112, 0.428, 20.68], [-7.106, -3.78, 20.68], [-3.864, 3.238, 20.679], [-3.872, -0.958, 20.682]]}}], "notes_on_the_results": {"notes": ["at electron barriers under 0.37 eV the Fermi level is inside r²SCAN's own conduction band, whose electrons may hold the barrier up"]}, "run_times": ["structure search with the learned potential PET-MAD, 2 runs (114 to 172 atoms): 623 to 811 s each on 16 vCPUs (AMD EPYC).", "r²SCAN relaxation in our DFT code, 2 runs (114 to 172 atoms): 254 to 440 s each on 16 vCPUs (Intel Xeon).", "r²SCAN single point in our DFT code (114 atoms): 478 s on 16 vCPUs (AMD EPYC).", "r²SCAN single point in our DFT code (172 atoms): 367 s on 16 vCPUs (AMD EPYC)."]}